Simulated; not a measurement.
{"formula": "La2NiCu5", "space_group": "Cmcm", "property": "Bader charges", "method": {"name": "r²SCAN, with Bader's analysis of the density", "program": "our DFT code", "known_error": "In our tests on over 100 crystals, our DFT code's and VASP's mean charges of an element differed by 0.01 e in the median, and by about 0.3 e at most, in perchlorates, where our DFT code's match a calculation with all the electrons."}, "notes": ["Sites are numbered by element in the order of the structure's list, and are given only where an element's atoms differ by 0.05 e or more.", "A Bader charge is not an oxidation state: in a salt it's usually smaller, and in an alloy it also counts how the atoms share the space.", "Our own script averages the atoms' charges, and gives any maximum of the density on a bond between two like atoms of a non-metal or metalloid to those atoms.", "Electrons between the atoms, as in an electride, count as an atom's unless the density has a maximum there."], "values": {"mean_charges_e": {"La": 1.42, "Ni": -0.85, "Cu": -0.4}, "charges_of_unlike_sites_e": {"La1": 1.46, "La2": 1.38, "Cu1": -0.3, "Cu2": -0.38, "Cu3": -0.47}, "mean_basin_volumes_Å3": {"La": 21.6, "Ni": 20.1, "Cu": 15.9}}, "structure": {"cell": {"a": 4.152, "b": 15.409, "c": 8.907}, "sites": [["La", "4a", 0, 0, 0], ["La", "4c", 0, 0.1995, 0.25], ["Ni", "4c", 0, 0.5644, 0.25], ["Cu", "4c", 0, 0.4017, 0.25], ["Cu", "8f", 0, 0.1788, 0.6162], ["Cu", "8f", 0, 0.3446, 0.5153]], "relaxed_in": "r²SCAN", "starting_structure": "a calculated one from the Alexandria database"}, "ground_state": {"method": "r²SCAN", "program": "our DFT code", "energy_above_hull_meV_per_atom": 69, "magnetic_order": "none"}, "run_times": {"this_property": ["Our DFT code, r²SCAN single point with Bader charges (16 atoms, 400 k-points): 58 s on 16 vCPUs (Intel Xeon)."]}}